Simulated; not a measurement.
{"material": "amorphous Ta₇₆Ti₁₄Ge₁₀ oxide", "family": "optical oxide films and glasses", "design": {"base": "Ta", "second": "Ge", "second_percent": 10, "third": "Ti", "third_percent": 14, "fourth": null, "fourth_percent": 0}, "nominal_atomic_percent": {"Ge": 2.96, "O": 70.41, "Ta": 22.49, "Ti": 4.14}, "method": "One cell of this glass, which learned potentials quenched from the melt and DFT then relaxed. One cell's values scatter about the glass's. Springs kept the hot anions from pairing. So fast a quench leaves more disorder than a real glass has, and the composition may really crystallise or unmix. VASP then calculated the cells in r²SCAN+rVV10 at one k-point, without spin. A cell counts as relaxed if no force is over 0.15 eV/Å. A learned potential proposes how the ions follow a strain or a field, and directions in which it slides are pinned. That can leave one cell's modulus a fifth too high. The moduli are Voigt's averages, an upper bound. Neighbours are counted within 1.32 times the cation's usual distance to its three nearest anions, and their means are over the cations. The mean bond length averages each kind of bond's median. The formation energy is from the elements' crystals and molecules, whose runs had their own cutoff and k-meshes, with no correction. The electrons' responses are plain r²SCAN's. The spectrum is of independent electrons on a finer mesh, with the empty bands raised by HSE06's shift. Tauc's line is fitted where α is 30,000 to 200,000 per cm, and no gap is given where it ends well below the cells' lowest transitions. The index is at 633 nm, from ε∞ in a finite field, with that spectrum's dispersion.", "check_against_measurements": {"summary": "Against measurements on dense films and bulk glasses of oxides and oxynitrides, this method's mean error, and its root-mean-square error in a change, were: density 1% low and 5% (45 cases); Young's modulus 18% low and 21% (29 cases); index 1% high and 3% (34 cases); dielectric constant κ 3% low and 37% (76 cases); Tauc gap 13% low and 23% (31 cases, and 1 with no value). Over amorphous materials of all sorts, they were 1% high and 2% for 50 bond lengths, and 1% high and 13% for 53 coordination numbers. No formation energy or thermal conductivity was compared.", "properties": {"density": {"bar": "met", "least_change_taken_as_resolved": "12%"}, "Young's modulus": {"bar": "missed, with an error in a change of 21% (23% among films), against a bar of 11% and 64% for predicting no change", "least_change_taken_as_resolved": "26%"}, "refractive index": {"bar": "missed, with an error in a change of 4.1% among films, against a bar of 3.5% and 19% for predicting no change", "least_change_taken_as_resolved": "7%"}, "dielectric constant κ": {"bar": "missed, with an error in a change of 37% (45% among films), against a bar of 15% and 90% for predicting no change", "least_change_taken_as_resolved": "57%"}, "Tauc gap": {"bar": "missed, with an error in a change of 23%, against a bar of 9% and 39% for predicting no change", "least_change_taken_as_resolved": "26%"}, "mean bond length": {"bar": "missed, with an error in a change of 2.7% among films, against a bar of 2% and 22% for predicting no change", "least_change_taken_as_resolved": "4%"}, "mean coordination number": {"bar": "missed, with an error in a change of 13% (15% among films), against a bar of 10% and 69% for predicting no change", "least_change_taken_as_resolved": "17%"}}}, "atoms_in_the_cell": {"Ge": 3, "O": 69, "Ta": 22, "Ti": 4}, "density_g_per_cm3": 7.123, "youngs_modulus_gpa": 109.787, "mean_coordination": 5.517, "mean_bond_length_angstrom": 1.94, "formation_energy_ev_per_atom": -2.929, "bulk_modulus_gpa": 79.684, "shear_modulus_gpa": 43.211, "failures": [], "structure_from_the_learned_potential": {"cubic_cell_side_angstrom": 10.95, "positions_angstrom": {"Ge": [[6.561, 5.967, 5.668], [1.953, 0.975, 10.493], [0.551, 6.178, 0.942]], "O": [[10.889, 0.814, 9.831], [1.399, 4.048, 5.1], [10.09, 1.291, 6.315], [6.599, 3.434, 0.433], [1.246, 5.782, 10.349], [3.684, 6.637, 0.615], [9.76, 9.149, 10.3], [4.994, 8.962, 0.712], [9.787, 3.903, 6.247], [7.471, 9.273, 4.13], [8.312, 3.134, 9.103], [7.797, 5.871, 8.801], [2.76, 9.725, 2.387], [4.696, 8.712, 5.208], [5.788, 0.96, 1.267], [5.114, 5.41, 8.039], [7.59, 6.214, 4.237], [7.128, 3.017, 4.191], [5.965, 10.948, 9.233], [7.565, 1.908, 6.848], [7.443, 8.309, 9.136], [4.686, 8.21, 8.71], [4.401, 3.136, 2.166], [8.489, 4.442, 1.849], [1.303, 0.353, 1.055], [9.773, 6.596, 0.885], [3.954, 3.911, 10.318], [5.929, 6.425, 10.577], [7.8, 1.378, 10.596], [7.404, 4.703, 6.51], [4.395, 2.425, 4.656], [2.255, 4.503, 8.146], [7.373, 7.367, 1.607], [1.975, 8.328, 7.663], [10.271, 5.491, 3.636], [9.405, 8.031, 2.824], [1.647, 2.305, 3.016], [7.599, 9.813, 0.436], [8.595, 0.565, 4.285], [10.147, 8.936, 5.15], [7.797, 9.754, 6.919], [10.852, 9.944, 7.55], [4.164, 7.727, 2.773], [6.508, 7.462, 6.536], [1.831, 8.439, 4.963], [8.7, 0.085, 8.901], [10.111, 4.022, 10.633], [0.476, 2.77, 8.082], [3.949, 2.494, 7.163], [0.199, 10.813, 3.661], [1.237, 7.674, 1.507], [0.641, 6.294, 6.249], [2.675, 9.217, 10.388], [9.815, 7.689, 7.497], [2.111, 0.241, 8.882], [1.034, 4.793, 1.902], [9.559, 1.791, 1.139], [3.732, 1.078, 10.867], [5.667, 0.203, 5.602], [10.498, 5.126, 8.308], [1.87, 0.972, 6.37], [5.169, 5.098, 5.029], [5.705, 5.264, 2.428], [9.586, 10.11, 1.693], [1.64, 2.72, 10.545], [3.928, 10.506, 7.228], [5.674, 2.602, 9.012], [3.111, 0.023, 4.347], [9.956, 2.829, 3.847]], "Ta": [[8.543, 3.186, 0.385], [0.499, 0.851, 7.598], [8.683, 4.579, 7.913], [3.236, 9.343, 8.521], [0.523, 3.829, 3.482], [4.111, 3.931, 8.433], [5.464, 6.793, 1.471], [5.911, 10.481, 0.125], [0.475, 8.157, 6.423], [4.891, 2.635, 0.477], [9.392, 9.822, 3.72], [3.863, 1.017, 5.944], [8.919, 9.108, 8.354], [8.768, 2.152, 5.249], [0.782, 4.077, 9.614], [9.421, 0.215, 10.845], [6.437, 9.421, 5.644], [1.734, 0.432, 2.91], [5.452, 3.672, 3.786], [2.969, 8.306, 1.05], [8.752, 6.088, 2.79], [7.134, 1.488, 8.638]], "Ti": [[0.565, 4.516, 6.701], [3.326, 8.906, 4.102], [8.915, 8.424, 0.964], [6.145, 6.93, 8.901]]}}, "structure_relaxed_by_dft": {"cubic_cell_side_angstrom": 10.86, "positions_angstrom": {"Ge": [[6.475, 5.912, 5.68], [1.906, 0.907, 10.395], [0.521, 6.136, 0.905]], "O": [[10.837, 0.762, 9.701], [1.456, 3.981, 5.034], [9.965, 1.24, 6.286], [6.519, 3.443, 0.454], [1.247, 5.807, 10.216], [3.629, 6.569, 0.562], [9.729, 9.064, 10.226], [4.976, 8.875, 0.754], [9.736, 3.822, 6.188], [7.391, 9.201, 4.08], [8.263, 3.079, 9.066], [7.753, 5.798, 8.725], [2.783, 9.652, 2.343], [4.688, 8.581, 5.13], [5.709, 0.997, 1.337], [5.123, 5.376, 7.906], [7.512, 6.215, 4.258], [7.059, 3.018, 4.155], [5.873, 10.843, 9.176], [7.486, 1.926, 6.823], [7.405, 8.232, 9.136], [4.675, 8.141, 8.687], [4.271, 3.206, 2.119], [8.422, 4.404, 1.87], [1.203, 0.275, 1.035], [9.651, 6.525, 0.858], [3.846, 3.923, 10.208], [5.89, 6.315, 10.483], [7.694, 1.354, 10.581], [7.378, 4.629, 6.434], [4.303, 2.399, 4.555], [2.235, 4.484, 8.017], [7.313, 7.321, 1.587], [1.978, 8.189, 7.612], [10.214, 5.46, 3.622], [9.347, 7.972, 2.795], [1.664, 2.288, 2.93], [7.558, 9.767, 0.439], [8.493, 0.597, 4.244], [10.033, 8.851, 5.131], [7.753, 9.679, 6.886], [10.773, 9.802, 7.518], [4.062, 7.594, 2.741], [6.453, 7.403, 6.575], [1.792, 8.372, 4.916], [8.624, 0.094, 8.865], [10.033, 4.05, 10.545], [0.489, 2.739, 8.033], [3.946, 2.469, 7.093], [0.196, 10.734, 3.673], [1.17, 7.646, 1.499], [0.664, 6.215, 6.153], [2.629, 9.203, 10.298], [9.703, 7.554, 7.433], [2.16, 0.252, 8.751], [1.065, 4.764, 1.844], [9.542, 1.813, 1.114], [3.685, 1.038, 10.819], [5.648, 0.236, 5.541], [10.463, 5.075, 8.217], [1.844, 0.984, 6.271], [5.077, 5.057, 5.017], [5.694, 5.243, 2.429], [9.515, 10.054, 1.694], [1.6, 2.662, 10.498], [3.903, 10.345, 7.078], [5.594, 2.588, 8.999], [3.103, 10.851, 4.288], [9.888, 2.8, 3.79]], "Ta": [[8.459, 3.189, 0.383], [0.477, 0.847, 7.522], [8.655, 4.512, 7.846], [3.217, 9.266, 8.434], [0.548, 3.806, 3.427], [4.108, 3.914, 8.337], [5.414, 6.752, 1.427], [5.848, 10.436, 0.178], [0.465, 8.077, 6.378], [4.803, 2.648, 0.461], [9.303, 9.772, 3.7], [3.825, 1.014, 5.853], [8.887, 9.009, 8.306], [8.677, 2.203, 5.198], [0.81, 4.058, 9.554], [9.367, 0.227, 10.793], [6.385, 9.354, 5.614], [1.72, 0.419, 2.871], [5.379, 3.677, 3.731], [2.908, 8.226, 1.012], [8.666, 6.053, 2.806], [7.072, 1.458, 8.596]], "Ti": [[0.662, 4.472, 6.642], [3.295, 8.801, 4.055], [8.845, 8.347, 0.947], [6.12, 6.891, 8.813]]}}, "run_times": ["melt and quench on the learned potential PET-MAD-S 1.6 (with VASP's single points, to correct its pressure), 6 runs (98 atoms): 8,061 to 12,306 s each on 4 vCPUs (AMD EPYC).", "r²SCAN+rVV10 relaxation in VASP, 6 runs (98 atoms): 670 to 5,166 s each on 16 vCPUs (AMD EPYC, Intel Xeon).", "r²SCAN response to a field in VASP, 4 runs (98 atoms): 1,367 to 2,486 s each on 16 vCPUs (AMD EPYC, Intel Xeon).", "r²SCAN+rVV10 force constants in VASP, 4 runs (98 atoms): 969 to 2,030 s each on 16 vCPUs (AMD EPYC, Intel Xeon).", "r²SCAN+rVV10 elastic constants in VASP, 6 runs (98 atoms): 2,000 to 2,940 s each on 16 vCPUs (AMD EPYC, Intel Xeon).", "HSE06 levels in VASP, 4 runs (98 atoms): 221 to 296 s each on 16 vCPUs (AMD EPYC, Intel Xeon).", "r²SCAN optical spectrum in VASP, 4 runs (98 atoms): 527 to 928 s each on 16 vCPUs (AMD EPYC, Intel Xeon)."]}